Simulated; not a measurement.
{"formula": "Ti8AuSn2", "space_group": "C2/m", "property": "plasma frequency and Fermi velocity", "method": {"name": "r²SCAN", "program": "The DFT code and BoltzTraP2 26.3.1", "known_error": "In our tests on 28 metals, its plasma frequencies missed the measured ones by 13% in the median and were mostly too high, most of all in the magnets Fe and FeSn, at 1.7 and 2.6 times the measured."}, "notes": ["BoltzTraP2 interpolated the bands from 767 irreducible k-points. The sums over the Fermi surface are at 300 K, without spin–orbit coupling. The plasma frequency is Drude's, unscreened. All electrons are taken to have one mean free path λ, which isn't calculated. Correlations that make electrons heavier are left out.", "These are the figures of the magnetic order that is given, and can change much with that order.", "The remaining notes are on the crystal's structure and ground state.", "r²SCAN can give a metal moments that are too large, or that the real one lacks, and can choose the wrong order."], "values": {"plasma_frequency_eV": 1.74, "rms_fermi_velocity_1e5_m_per_s": 1.79, "resistivity_times_mean_free_path_1e-16_ohm_m2": 31.5, "lowest_plasma_frequency_eV": 1.24, "highest_plasma_frequency_eV": 2.06, "resistivity_times_mean_free_path_along_best_axis_1e-16_ohm_m2": 23.3, "resistivity_times_mean_free_path_along_worst_axis_1e-16_ohm_m2": 53.0}, "structure": {"cell": {"a": 15.693, "b": 4.658, "c": 5.402, "beta": 92.14}, "sites": [["Ti", "4i", 0.0864, 0, 0.5494], ["Ti", "4i", 0.1707, 0, 0.1167], ["Ti", "4i", 0.2669, 0, 0.6599], ["Ti", "4i", 0.4544, 0, 0.7191], ["Au", "2a", 0, 0, 0], ["Sn", "4i", 0.3525, 0, 0.1936]], "relaxed_in": "r²SCAN", "starting_structure": "a calculated one from the Alexandria database"}, "ground_state": {"method": "r²SCAN", "program": "dft", "energy_above_hull_meV_per_atom": 66, "magnetic_order": "antiferromagnetic"}, "notes_on_the_results": {"notes": ["The plasma frequency is 2.06 eV at 10° from [10−1], 1.82 along b and 1.24 at 29° from the normal to the ab plane, with a root mean square of 1.74. On their own k-mesh, these sums have 0.65 states per eV and atom at the Fermi level.", "The resistivity times λ is 23.3 × 10⁻¹⁶ Ω m² at 13° from [10−1], 29.8 along b and 53.0 at 32° from the normal to the ab plane, with a harmonic mean of 31.5."]}, "run_times": {"this_property": ["r²SCAN single point with band energies, 5 runs (11 atoms, 480 k-points, spin-polarised): from 53 s (bands at 112 k-points) to 96 s (bands at 767 k-points) on 16 vCPUs (AMD EPYC), summing to 6.5 min.", "BoltzTraP2, band interpolation and Boltzmann transport, 3 runs (11 atoms, 14 bands): from 5 s (112 irreducible k-points) to 7 s (767 irreducible k-points) on 4 vCPUs (AMD EPYC), summing to 18 s.", "Together these used 1.8 vCPU-hours."]}}